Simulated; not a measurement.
{"formula": "C6H10", "space_group": "P-1", "property": "band gap", "method": {"name": "HSE06, without phonons or spin–orbit coupling, but for the values that name the coupling", "program": "dft", "known_error": "In our tests on crystals of molecules or rare-gas atoms, HSE06's gap was 2 to 4.6 eV narrower than our G₀W₀'s and 3.8 narrower than one measured band gap, though 0.3 above one edge of absorption."}, "notes": ["Coordinates of k are in the reciprocal axes of the conventional cell."], "structure": {"cell": {"a": 6.245, "b": 6.325, "c": 7.294, "alpha": 79.5, "beta": 71.09, "gamma": 61.66}, "sites": [["C", "2i", 0.0035, 0.4972, 0.2412], ["C", "2i", 0.0624, 0.2365, 0.2668], ["C", "2i", 0.167, 0.5793, 0.2347], ["C", "2i", 0.3129, 0.0804, 0.3176], ["C", "2i", 0.4328, 0.4178, 0.2449], ["C", "2i", 0.486, 0.8394, 0.8016], ["H", "2i", 0.0648, 0.1774, 0.133], ["H", "2i", 0.0925, 0.7853, 0.62], ["H", "2i", 0.1083, 0.7719, 0.2195], ["H", "2i", 0.1844, 0.3764, 0.7724], ["H", "2i", 0.2837, 0.098, 0.4715], ["H", "2i", 0.3023, 0.9598, 0.7749], ["H", "2i", 0.3755, 0.8907, 0.2968], ["H", "2i", 0.4473, 0.4212, 0.3907], ["H", "2i", 0.4374, 0.515, 0.8549], ["H", "2i", 0.4622, 0.8467, 0.9564]], "relaxed_in": "r²SCAN+rVV10", "starting_structure": "a measured one, of the deuterated compound, from the Crystallography Open Database"}, "values": {"band_gap_eV": 5.84, "gap_type": "indirect, but nearly direct", "valence_top_at": "zone-boundary point k = (0.5, 0, 0)", "conduction_bottom_at": "Γ", "least_direct_gap_eV": 5.85, "least_direct_gap_at": "zone-boundary point k = (0.5, 0, 0)", "band_gap_with_spin_orbit_eV": 5.84}, "ground_state": {"method": "r²SCAN+rVV10", "program": "dft", "energy_above_hull_meV_per_atom": 98, "band_gap_eV": 4.89, "magnetic_order": "none"}, "notes_on_the_results": {"notes": ["Spin–orbit coupling doesn't change the gap in r²SCAN on this structure, and so is taken not to change HSE06's.", "The remaining notes are on the crystal's structure and ground state.", "Its volume ends 5% smaller than in the measured structure from which it began. The calculation leaves out thermal and zero-point expansion."]}, "run_times": {"this_property": ["HSE06 single point with band energies (32 atoms, 3×3×3 k-mesh, bands at 9 k-points): 18 s on 16 vCPUs (Intel Xeon).", "r²SCAN single point, 2 runs (32 atoms): 5 s (180 k-points) and 7 s (48 k-points) on 16 vCPUs.", "r²SCAN single point with band energies, 3 runs (32 atoms, 48 k-points): from 7 s (bands at 30 k-points) to 11 s (bands at 179 k-points) on 16 vCPUs (Intel Xeon), summing to 27 s.", "r²SCAN+SOC single point with band energies (32 atoms, 48 k-points, with a search for the band edges over many further k-points): 16 s on 16 vCPUs (Intel Xeon).", "Together these used 19 vCPU-minutes.", "Of these, the runs added for a study of the band edges with spin–orbit coupling (methods run: r²SCAN, r²SCAN+SOC) used 15 vCPU-minutes.", "A calculation may also rest on runs that weren't added for it."]}}